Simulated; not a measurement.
{"material": "amorphous SiO₂/largely crystalline HfO₂ with an oxide layer of 75% Zr and 25% Ce", "family": "dipole layers between amorphous silica and largely crystalline hafnia", "design": {"dopant": "Ce", "codopant": "Zr", "share": 75}, "added_cations_1e14_per_cm2": {"Ce": 1.81, "Zr": 5.44}, "method": "Learned potentials made this structure. NEP89 quenched the two films, and PET-MAD relaxed them, and then, with every mass set to 25 u, melted the middle of the stack at 5000 K, held it at 3200 K for 4.5 ps, cooled it to 1400 K in 9 ps and then to 100 K, and relaxed it. r²SCAN at 500 eV (PAW, Γ point, dipole correction) then relaxed it for up to 12 steps, towards 0.12 eV/Å. Atoms tagged 0 stayed where the potentials put them, and those tagged 2 moved as one body. The undoped stacks' and crystalline oxides' values were calculated beforehand in the DFT code, with the same PAW files. A threshold shift is the vacuum step of a blank, which is the same stack with a layer of HfO₂, less this stack's.", "check_against_measurements": "This method missed its check: for six elements, differences between mean shifts were 0.32 V off, where 0.25 was allowed and predicting no change gives 0.44. That supports a large change's direction, and not its size. The other quantities are unchecked. No measured shift was compared for Ce. No measured shift was compared for Zr.", "limits": "There is no silicon channel, gate metal or fixed charge, and the layer was put at the interface by hand. The potentials have no explicit long-range electrostatics. PET-MAD's energies favour large dipoles more than r²SCAN's do, so it probably exaggerates differences between layers. The slab's free faces can set its gap. The melt's height is fixed by an assumed volume for each oxide, which the added thickness mostly repeats.", "note": "This is one small glass. Its step scatters from glass to glass by 0.6 to 1.2 V, depending on the layer, so only the mean of many is a prediction. A state's shares are as the DFT code divides it among the atoms, and another division would give other shares.", "zero_of_the_shifts": "The blank only adds HfO₂ to HfO₂, which should shift nothing, yet its vacuum step lies 0.26 ± 0.05 V from that of the stack with no layer, for an unknown cause. So the zero of these shifts is unsure by about that much, and those from the blank were mostly more negative than the measured ones.", "threshold_shift_of_all_cells_V": {"mean": -0.289, "standard_error": 0.06, "cells": 124, "mean_from_the_stack_with_no_layer": -0.02}, "r2SCAN": {"vacuum_step_hafnia_less_silica_eV": -2.36, "slab_gap_eV": 2.084, "highest_filled_state_shares": {"O": 0.95, "Si": 0.02, "Hf": 0.0, "Ce": 0.01, "Zr": 0.02}, "lowest_empty_state_shares": {"O": 0.04, "Si": 0.0, "Hf": 0.0, "Ce": 0.96, "Zr": 0.0}, "threshold_shift_V": 0.657, "largest_force_left_eV_per_angstrom": 0.116, "dopants": {"Ce": {"effective_coordination_number": 3.59, "oxygen_bond_angstrom": 2.115, "share_of_its_oxygens_on_Si": 0.86, "share_of_its_oxygens_on_Hf": 0.0}, "Zr": {"effective_coordination_number": 4.95, "oxygen_bond_angstrom": 2.069, "share_of_its_oxygens_on_Si": 0.44, "share_of_its_oxygens_on_Hf": 0.52}}, "Si_O_Si_bridges": 38, "oxygens_on_one_Si": 20, "O_O_bonds": 0}, "structure_from_the_learned_potentials": {"cell_angstrom": [10.5, 10.5, 29.0], "elements": "O O O O O Si Si Si Si O Si Si O O O O O O O O Si Si O O Si Si O O O O Si O O Si Si O O Si O O Si Si Si Si O Si O O O O O O Si Si O O O Si O O O O O Si O O O O O Si O O Hf O Hf Hf Hf Hf O O O O O O O O O O O Hf O O O O O O O O O O O O O O Hf Hf Hf O O O O O Hf Hf Hf O O O O O Hf Hf Hf Hf Hf Hf O Hf O Hf Hf O O O O O Hf Hf O O Hf O O O O O Ce O O Zr O O Zr O Zr O Zr O O Ce O O Zr O O O Zr O", "tags": "011010011110010011100101011000111100001111111011100001110000000000111001221111211121211221222121121212211212212121211212122122221122111121222112111111111111111111111111", "positions_angstrom": [[1.5, 6.109, 8.448], [7.047, 4.748, 14.217], [4.716, 8.522, 18.286], [9.453, 1.032, 5.121], [8.242, 8.755, 10.807], [4.208, 8.184, 6.126], [9.647, 2.476, 5.916], [8.264, 8.562, 16.913], [9.032, 10.198, 11.007], [4.465, 10.077, 10.999], [7.169, 4.626, 9.44], [3.072, 6.487, 8.315], [7.533, 4.379, 7.818], [10.488, 9.976, 11.647], [8.498, 3.562, 5.503], [2.8, 2.696, 7.44], [2.179, 1.347, 9.711], [1.847, 1.007, 14.662], [9.757, 0.324, 15.176], [9.347, 2.106, 7.479], [7.524, 4.675, 6.231], [2.074, 8.051, 13.527], [7.769, 8.031, 7.56], [3.518, 4.918, 11.739], [6.704, 9.218, 7.59], [0.43, 7.29, 8.719], [8.692, 6.64, 12.258], [3.265, 4.152, 5.356], [8.193, 6.123, 5.847], [9.105, 8.671, 5.32], [2.546, 5.101, 13.04], [6.928, 2.172, 15.092], [9.313, 0.422, 9.573], [7.342, 3.191, 13.877], [9.963, 10.041, 5.633], [0.976, 9.902, 5.113], [5.645, 8.907, 6.405], [2.952, 1.328, 8.305], [6.292, 1.303, 10.183], [3.412, 5.116, 14.409], [8.632, 7.124, 10.744], [0.786, 10.315, 15.034], [7.267, 2.106, 11.178], [4.592, 5.687, 10.784], [10.064, 6.971, 10.028], [2.338, 2.895, 5.884], [6.587, 2.762, 12.49], [3.716, 6.62, 9.778], [7.708, 6.105, 9.864], [3.351, 7.867, 7.479], [0.69, 3.065, 5.752], [9.98, 10.101, 7.255], [4.397, 5.188, 5.994], [5.323, 0.099, 9.743], [5.981, 9.272, 9.049], [5.399, 6.746, 11.702], [5.934, 4.643, 5.791], [2.359, 10.478, 5.728], [3.961, 5.355, 7.563], [3.424, 9.337, 5.306], [2.252, 0.192, 7.36], [2.692, 1.472, 5.134], [4.458, 0.77, 8.569], [8.807, 7.499, 6.453], [10.143, 7.243, 7.316], [4.354, 6.725, 5.379], [1.231, 8.642, 9.1], [7.834, 3.353, 10.252], [5.586, 4.696, 9.919], [9.003, 0.622, 8.036], [7.481, 0.161, 7.607], [8.196, 0.87, 11.764], [4.016, 4.966, 23.458], [5.166, 3.215, 23.883], [8.318, 8.405, 19.812], [5.692, 3.252, 18.653], [0.673, 6.632, 18.346], [0.536, 10.208, 18.483], [10.416, 3.225, 23.887], [1.808, 1.539, 18.101], [4.204, 6.674, 19.929], [1.684, 3.192, 20.233], [2.724, 3.223, 23.834], [1.496, 3.489, 16.143], [5.486, 4.967, 22.069], [9.814, 5.516, 14.676], [9.814, 5.142, 18.079], [5.485, 8.468, 22.066], [10.412, 10.224, 23.882], [5.572, 10.421, 18.229], [7.971, 10.222, 23.832], [8.013, 8.472, 21.875], [5.487, 1.47, 22.064], [6.9, 10.19, 19.93], [2.721, 10.22, 23.829], [6.91, 6.744, 20.238], [1.733, 6.54, 13.114], [2.765, 1.475, 21.874], [1.801, 4.842, 18.238], [2.763, 8.474, 21.87], [9.518, 6.818, 19.861], [5.163, 10.219, 23.879], [5.161, 6.717, 23.881], [9.717, 1.224, 18.041], [5.6, 6.573, 18.423], [1.351, 10.225, 22.356], [3.024, 1.567, 19.825], [8.014, 4.971, 21.877], [10.412, 6.721, 23.883], [9.486, 3.066, 16.376], [7.969, 6.725, 23.832], [9.479, 10.135, 19.958], [6.605, 3.219, 22.357], [8.352, 1.418, 19.703], [1.355, 3.225, 22.358], [4.469, 1.615, 18.269], [6.933, 4.929, 18.289], [8.016, 1.474, 21.876], [4.22, 10.314, 19.912], [7.973, 3.222, 23.834], [3.019, 4.879, 19.847], [4.014, 8.468, 23.455], [9.264, 8.472, 23.46], [8.411, 5.03, 19.677], [6.601, 6.718, 22.358], [9.267, 4.971, 23.461], [2.72, 6.724, 23.825], [4.019, 1.468, 23.458], [1.655, 6.613, 20.168], [0.248, 3.279, 17.932], [6.602, 10.22, 22.357], [0.236, 8.474, 22.07], [3.389, 8.235, 14.511], [6.932, 3.15, 20.238], [7.491, 10.009, 16.864], [4.395, 4.812, 18.224], [9.268, 1.474, 23.461], [3.28, 8.52, 19.894], [0.237, 1.477, 22.07], [2.765, 4.969, 21.872], [1.35, 6.723, 22.354], [1.664, 10.334, 20.198], [4.259, 3.223, 20.15], [0.235, 4.973, 22.068], [0.873, 8.945, 14.144], [1.954, 8.505, 18.419], [5.119, 8.571, 12.675], [8.944, 2.927, 13.68], [2.706, 8.698, 12.183], [2.989, 1.51, 16.308], [1.428, 3.955, 13.107], [8.499, 7.724, 15.629], [3.175, 4.921, 16.333], [9.671, 8.609, 17.864], [0.035, 3.768, 14.538], [7.041, 1.699, 18.066], [8.381, 1.387, 16.174], [1.838, 6.76, 16.591], [1.359, 9.914, 16.528], [1.848, 9.942, 10.602], [4.175, 10.299, 16.527], [4.524, 6.682, 16.619], [8.116, 6.427, 14.111], [6.597, 8.08, 13.796], [4.111, 3.091, 16.218], [9.405, 3.198, 19.637], [3.264, 8.291, 16.552], [7.302, 7.828, 18.038]]}, "structure_after_r2SCAN": {"cell_angstrom": [10.5, 10.5, 29.0], "elements": "O O O O O Si Si Si Si O Si Si O O O O O O O O Si Si O O Si Si O O O O Si O O Si Si O O Si O O Si Si Si Si O Si O O O O O O Si Si O O O Si O O O O O Si O O O O O Si O O Hf O Hf Hf Hf Hf O O O O O O O O O O O Hf O O O O O O O O O O O O O O Hf Hf Hf O O O O O Hf Hf Hf O O O O O Hf Hf Hf Hf Hf Hf O Hf O Hf Hf O O O O O Hf Hf O O Hf O O O O O Ce O O Zr O O Zr O Zr O Zr O O Ce O O Zr O O O Zr O", "tags": "011010011110010011100101011000111100001111111011100001110000000000111001221111211121211221222121121212211212212121211212122122221122111121222112111111111111111111111111", "positions_angstrom": [[1.5, 6.109, 8.448], [7.169, 4.528, 14.373], [5.001, 8.164, 18.328], [9.453, 1.032, 5.121], [8.274, 8.688, 10.842], [4.208, 8.184, 6.126], [9.647, 2.476, 5.916], [8.483, 8.261, 16.956], [9.08, 10.135, 10.998], [4.416, 9.977, 10.969], [7.167, 4.569, 9.435], [3.072, 6.487, 8.315], [7.533, 4.379, 7.818], [10.543, 9.915, 11.626], [8.498, 3.562, 5.503], [2.8, 2.696, 7.44], [2.193, 1.286, 9.725], [2.009, 0.655, 14.697], [9.914, 0.036, 15.262], [9.347, 2.106, 7.479], [7.524, 4.675, 6.231], [2.182, 7.811, 13.547], [7.769, 8.031, 7.56], [3.571, 4.728, 11.714], [6.704, 9.218, 7.59], [0.426, 7.282, 8.722], [8.704, 6.526, 12.263], [3.265, 4.152, 5.356], [8.193, 6.123, 5.847], [9.105, 8.671, 5.32], [2.642, 4.858, 13.049], [7.055, 1.904, 15.176], [9.292, 0.384, 9.572], [7.439, 2.972, 13.983], [9.963, 10.041, 5.633], [0.976, 9.902, 5.113], [5.645, 8.907, 6.405], [2.952, 1.328, 8.305], [6.248, 1.223, 10.288], [3.523, 4.849, 14.418], [8.643, 7.052, 10.753], [0.922, 9.994, 15.092], [7.28, 2.027, 11.215], [4.582, 5.574, 10.756], [10.062, 6.91, 10.02], [2.338, 2.895, 5.884], [6.658, 2.63, 12.586], [3.698, 6.554, 9.802], [7.694, 6.043, 9.893], [3.351, 7.867, 7.479], [0.69, 3.065, 5.752], [9.98, 10.101, 7.255], [4.397, 5.188, 5.994], [5.29, 0.057, 9.743], [5.978, 9.25, 9.05], [5.402, 6.596, 11.712], [5.934, 4.643, 5.791], [2.359, 10.478, 5.728], [3.961, 5.355, 7.563], [3.424, 9.337, 5.306], [2.252, 0.192, 7.36], [2.692, 1.472, 5.134], [4.458, 0.77, 8.569], [8.807, 7.499, 6.453], [10.143, 7.243, 7.316], [4.354, 6.725, 5.379], [1.213, 8.632, 9.136], [7.796, 3.285, 10.273], [5.575, 4.622, 9.866], [9.003, 0.622, 8.036], [7.481, 0.161, 7.607], [8.238, 0.798, 11.769], [4.392, 4.598, 23.52], [5.542, 2.847, 23.945], [8.606, 8.055, 19.846], [6.002, 2.899, 18.758], [0.978, 6.252, 18.426], [0.804, 9.869, 18.545], [10.792, 2.857, 23.949], [2.062, 1.194, 18.158], [4.528, 6.299, 19.95], [2.03, 2.829, 20.312], [3.1, 2.855, 23.896], [1.614, 3.23, 16.169], [5.862, 4.598, 22.131], [9.912, 5.291, 14.653], [10.086, 4.804, 18.137], [5.861, 8.1, 22.129], [10.788, 9.856, 23.944], [5.83, 10.074, 18.274], [8.346, 9.854, 23.895], [8.388, 8.104, 21.937], [5.863, 1.101, 22.126], [7.218, 9.831, 19.979], [3.097, 9.852, 23.892], [7.249, 6.389, 20.296], [1.859, 6.307, 13.115], [3.141, 1.107, 21.937], [2.079, 4.474, 18.311], [3.139, 8.105, 21.932], [9.848, 6.496, 19.905], [5.539, 9.85, 23.942], [5.537, 6.348, 23.944], [9.982, 0.891, 18.092], [5.869, 6.202, 18.42], [1.727, 9.856, 22.419], [3.328, 1.214, 19.869], [8.39, 4.602, 21.94], [10.788, 6.353, 23.945], [9.62, 2.769, 16.452], [8.345, 6.357, 23.895], [9.8, 9.784, 20.032], [6.98, 2.851, 22.42], [8.666, 1.065, 19.765], [1.73, 2.857, 22.421], [4.749, 1.3, 18.292], [7.223, 4.57, 18.376], [8.392, 1.106, 21.938], [4.532, 9.964, 19.952], [8.349, 2.854, 23.896], [3.34, 4.509, 19.892], [4.39, 8.1, 23.518], [9.64, 8.103, 23.523], [8.718, 4.701, 19.741], [6.976, 6.35, 22.42], [9.643, 4.603, 23.524], [3.096, 6.355, 23.888], [4.395, 1.1, 23.52], [2.005, 6.262, 20.233], [0.474, 2.927, 17.946], [6.978, 9.852, 22.419], [0.611, 8.105, 22.133], [3.472, 7.961, 14.57], [7.268, 2.786, 20.32], [7.658, 9.684, 16.955], [4.683, 4.405, 18.232], [9.644, 1.106, 23.524], [3.583, 8.158, 19.93], [0.613, 1.109, 22.133], [3.141, 4.6, 21.935], [1.725, 6.354, 22.416], [1.995, 9.974, 20.251], [4.59, 2.866, 20.238], [0.611, 4.604, 22.131], [0.949, 8.654, 14.168], [2.219, 8.156, 18.471], [5.2, 8.414, 12.671], [9.035, 2.693, 13.76], [2.806, 8.541, 12.25], [3.17, 1.107, 16.324], [1.52, 3.713, 13.144], [8.685, 7.529, 15.601], [3.378, 4.549, 16.338], [9.878, 8.329, 17.9], [0.134, 3.546, 14.58], [7.327, 1.37, 18.145], [8.53, 1.101, 16.24], [2.051, 6.404, 16.65], [1.544, 9.579, 16.566], [1.959, 9.879, 10.653], [4.371, 9.935, 16.609], [4.732, 6.322, 16.659], [8.199, 6.23, 14.123], [6.611, 7.83, 13.864], [4.21, 2.71, 16.141], [9.712, 2.859, 19.699], [3.479, 7.927, 16.597], [7.578, 7.432, 18.059]]}, "run_times": ["melt and quench of 2 cells with the learned potential PET-MAD, 64 runs (168 atoms): 2,177 to 7,781 s each on 4 vCPUs (AMD EPYC, Intel Xeon).", "r²SCAN relaxation, 128 runs (168 atoms): 385 to 3,536 s each on 16 vCPUs (AMD EPYC, Intel Xeon).", "HSE06 single point, 4 runs (168 atoms): 550 to 2,776 s each on 16 vCPUs (AMD EPYC, Intel Xeon)."]}